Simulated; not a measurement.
{"formula": "GeSbSe2I", "space_group": "C2/m", "property": "orbital make-up of the electronic states", "method": {"name": "r²SCAN+rVV10, with Löwdin's projections of the states", "program": "our DFT code", "known_error": "In our tests on 61 crystals, our DFT code and VASP agreed within 0.05 eV on a centre and 1 point on a share nine times in ten, but another choice of orbitals often changes a share by 10 to 60% of itself, and typically moves a centre by 0.1 eV, or by 0.3 for an early metal's d and 0.7 for a metal's p."}, "notes": ["Our DFT code projects the states on free atoms' orbitals, made orthogonal by Löwdin's method, and our own script averages over energy, so counts and shares are approximate.", "A shell's centre is the mean energy of the middle 80% of its filled states, over all its element's atoms, and its marks are the means around their 10% and 90% points. Its count includes its share of the bonds, so a formally empty shell has one too.", "Energies are from the valence-band top, and states are counted down to −17 eV. A shell may have gaps between its marks, so its centre is a mean and needn't be a level. Weight in a distant band can pull a mark far out, and the centre too.", "The shares of the highest filled and the lowest empty state are means over any states that are degenerate with them. Those within 0.3 eV can differ, since a flatter band nearby can outweigh that state.", "The rest of the states lies in shells that aren't named, such as most elements' outer s, or in no orbital, as between the atoms.", "These states are calculated without spin–orbit coupling, which would split I 5p, Sb 5p and Se 4p.", "The remaining notes are on the crystal's structure and ground state.", "Without spin–orbit coupling, a narrow gap in r²SCAN+rVV10 of a compound of Sb, Te, Hg or Tl can be too wide as well as too narrow."], "structure": {"cell": {"a": 13.358, "b": 4.062, "c": 10.439, "beta": 91.08}, "sites": [["Ge", "2a", 0, 0, 0], ["Ge", "2c", 0, 0, 0.5], ["Sb", "4i", 0.2922, 0, 0.1794], ["Se", "4i", 0.0769, 0, 0.756], ["Se", "4i", 0.359, 0, 0.9425], ["I", "4i", 0.3585, 0, 0.5867]], "relaxed_in": "r²SCAN+rVV10", "starting_structure": "a calculated one, made by putting other elements into a structure from the Materials Project or the Crystallography Open Database and relaxing it with the learned potential PET-OMat"}, "values": {"filled_shells": {"Ge 4s": {"electrons_per_atom": 1.9, "centre_eV": -7.05, "lower_mark_eV": -10.8, "upper_mark_eV": -0.8}, "Ge 4p": {"electrons_per_atom": 1.9, "centre_eV": null, "lower_mark_eV": null, "upper_mark_eV": -2.2}, "Sb 5s": {"electrons_per_atom": 1.9, "centre_eV": -9.03, "lower_mark_eV": -12.9, "upper_mark_eV": -2.4}, "Sb 5p": {"electrons_per_atom": 2.5, "centre_eV": null, "lower_mark_eV": null, "upper_mark_eV": -2.0}, "Se 4p": {"electrons_per_atom": 4.4, "centre_eV": -3.31, "lower_mark_eV": null, "upper_mark_eV": -1.2}, "I 5p": {"electrons_per_atom": 5.2, "centre_eV": -2.54, "lower_mark_eV": -4.8, "upper_mark_eV": -1.1}}, "shares_within_0.3_eV_of_the_valence_band_top_percent": {"Se 4p": 39, "I 5p": 32, "Ge 4s": 23, "Ge 4p": 2, "Sb 5p": 2, "the rest": 2}, "shares_within_0.3_eV_of_the_conduction_band_bottom_percent": {"Sb 5p": 43, "Ge 4p": 28, "Se 4p": 11, "I 5p": 2, "Sb 5s": 1, "the rest": 15}, "shares_of_the_highest_filled_state_percent": {"Se 4p": 42, "I 5p": 30, "Ge 4s": 25, "Sb 5p": 1, "the rest": 1}, "shares_of_the_lowest_empty_state_percent": {"Ge 4p": 42, "Sb 5p": 35, "Se 4p": 4, "Sb 5s": 1, "I 5p": 1, "the rest": 18}}, "ground_state": {"method": "r²SCAN+rVV10", "program": "our DFT code", "energy_above_hull_meV_per_atom": 55, "magnetic_order": "none"}, "notes_on_the_results": {"notes": ["Part of Ge 4p lies far down, among the s bands, which pull its lower mark down to −13.0 eV, and can pull its centre too, which comes out at −4.71 eV, so neither is given as a value.", "Part of Sb 5p lies far down, among the s bands, which pull its lower mark down to −10.9 eV, and can pull its centre too, which comes out at −4.38 eV, so neither is given as a value.", "Part of Se 4p lies far down, among the s bands, which pull its lower mark down to −6.9 eV, so that isn't given as a value."]}, "run_times": {"this_property": ["Our DFT code, r²SCAN+rVV10 single point with density of states (10 atoms, 192 k-points, 1,176-point k-mesh for the density of states): 79 s on 16 vCPUs (Intel Xeon)."]}}